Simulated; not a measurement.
{"formula": "CuCoCrO4", "space_group": "P4_122", "property": "relaxed structure and formation energy", "method": {"name": "r²SCAN+U (U = 3 eV on Cu, 2.3 eV on Co and 1 eV on Cr)", "program": "dft", "known_error": "On oxides, oxysalts and halides of mono- and divalent Cu in our tests, each left out of the fit of its elements' energies, it missed measured formation enthalpies by 0.02 eV per atom on average. Its competing phases and elements may have used any of our builds. Put on one zero, their energies agreed within 0.13 meV per atom in nine of ten, but about one magnetic run in fifty ended in another state."}, "notes": ["A learned potential took the relaxation's first steps, and DFT finished it. No distortion of lower symmetry was looked for, except any that an order of spins or orbitals brings, so the crystal may be unstable against one.", "The hull is built from a list of measured and predicted phases of these elements, in the same method. Most of those were relaxed by a learned potential and then loosely by DFT, which in a few left the potential's cell as it was.", "The energies of the metals with a U, and of O₂, F₂ and Cl₂, each have a shift that is fitted to measured formation enthalpies.", "A label such as O1 counts that element's sites, in the structure's order.", "The formation energy is relative to Cu's fitted energy, Co's fitted energy, Cr's fitted energy and O₂'s fitted energy.", "Our list of phases has no other structure of this formula, so none was compared.", "In our tests on ten oxides and oxychlorides of divalent Cu, the gap in r²SCAN with a U missed measured ones by 0.4 eV on average, and was from 1.0 too narrow to 0.4 too wide.", "r²SCAN+U can choose the wrong magnetic order, or give one to a crystal that really has none.", "Where Cu is beyond divalent, the gap and the moments can be false: r²SCAN with a U gave both to LaCuO₃, whose films are paramagnetic metals (Wang et al., arXiv:2504.07369, 2025)."], "caution": "Some of these results are doubtful; see the notes after them.", "values": {"formation_energy_eV_per_atom": -1.481, "energy_above_hull_meV_per_atom": 57, "band_gap_eV": 0.19, "gap_is_direct": false, "least_direct_gap_eV": 0.24, "density_g_per_cm3": 5.52, "volume_Å3_per_atom": 10.25, "magnetic_order": "ferrimagnetic", "kind_of_order_is_decided_in_this_method": true, "net_moment_μB_per_formula_unit": 4.0, "dimensions_of_bonding": 3, "is_polar": false, "nearest_neighbours_Å": {"Co–O": 1.95, "Cr–O": 1.96, "Cu–O": 2.0}, "neighbours": {"Cu": "6 O (2 at 2.00 and 4 at 2.01 Å) [CuO₆ octahedron, angles 84 to 97°]", "Co": "4 O (2 at 1.95 and 2 at 1.97 Å) [CoO₄ tetrahedron]", "Cr": "6 O (2 at 1.96, 2 at 1.98 and 2 at 1.99 Å) [CrO₆ octahedron, angles 83 to 96°]", "O1": "1 Co at 1.95 Å, 1 Cr at 1.96 Å and 2 Cu at 2.00 and 2.01 Å", "O2": "1 Co at 1.97 Å, 2 Cr at 1.98 and 1.99 Å and 1 Cu at 2.01 Å"}, "shortest_distances_of_other_pairs_Å": {"Cu–Cu": 2.92, "Cu–Cr": 2.94, "Cr–Cr": 2.96, "Co–Cr": 3.43, "Cu–Co": 3.44, "Co–Co": 3.59}, "lowest_mixture_of_other_formulas": [{"formula": "CuO", "space_group": "C2/c", "share_of_atoms": 0.286, "formation_energy_eV_per_atom": -0.813, "structure_is_from": "the Materials Project"}, {"formula": "Co3O4", "space_group": "Fd-3m", "share_of_atoms": 0.25, "formation_energy_eV_per_atom": -1.309, "structure_is_from": "the Materials Project"}, {"formula": "CoCr2O4", "space_group": "Fd-3m", "share_of_atoms": 0.25, "formation_energy_eV_per_atom": -2.13, "structure_is_from": "the Materials Project"}, {"formula": "CrO2", "space_group": "P4_2/mnm", "share_of_atoms": 0.214, "formation_energy_eV_per_atom": -2.077, "structure_is_from": "the Materials Project"}], "energy_above_that_mixture_meV_per_atom": 57}, "structure": {"cell": {"a": 5.874, "c": 8.315}, "sites": [["Cu", "4a", 0, 0.2477, 0], ["Co", "4c", 0.2504, 0.2504, 0.375], ["Cr", "4b", 0.5, 0.2468, 0], ["O", "8d", 0.0216, 0.2537, 0.7593], ["O", "8d", 0.2533, 0.4774, 0.9875]], "relaxed_in": "r²SCAN+U (U = 3 eV on Cu, 2.3 eV on Co and 1 eV on Cr)", "before_relaxation": {"source": "a calculated one from the Open Quantum Materials Database", "space_group": "P4_122", "cell": {"a": 5.87, "c": 8.267}, "sites": [["Cu", "4a", 0, 0.2467, 0], ["Co", "4c", 0.2494, 0.2494, 0.375], ["Cr", "4b", 0.5, 0.246, 0], ["O", "8d", 0.0188, 0.2504, 0.7592], ["O", "8d", 0.2508, 0.4781, 0.9908]]}}, "notes_on_the_results": {"notes": ["Through its 6 O, Cu shares edges with 2 Cu and 4 Cr, and corners with 6 Co. Through its 4 O, Co shares corners with 6 Cu and 6 Cr. Through its 6 O, Cr shares edges with 4 Cu and 2 Cr, and corners with 6 Co.", "Occupations of the d shells' natural orbitals, out of 1 for each spin, with U = 2.3 eV on Co and 1 eV on Cr and 3 eV on Cu: Cu, majority 1.00 × 3, 0.99 × 2 and minority 1.00 × 3, 0.59, 0.57; Co, majority 0.99 × 2, 0.98 × 3 and minority 0.99 × 2, 0.10 × 3; Cr, majority 0.96 × 2, 0.94, 0.33 × 2 and minority 0.24 × 2, 0.09 × 2, 0.08.", "The electrons with a U may settle in several states, and this is the lowest that a search found in this cell.", "The band gap is indirect, from A to M. Both edges of the gap belong to the majority spin. The least direct gap within one spin lies at M."]}, "run_times": {"relaxation_and_ground_state": ["The learned potential PET-OMat, first guess at the structure, which DFT may not use (28 atoms): 12 s on 4 vCPUs (AMD EPYC).", "r²SCAN+U single point, 27 runs (28 atoms): from 26 s to 3.5 min (both of those: 36 k-points, spin-polarised) on 4 vCPUs, summing to 35 min.", "r²SCAN+U single point, 48 runs (spin-polarised): from 12 s (28 atoms, 36 k-points, light settings) to 99 s (28 atoms, 256 k-points) on 16 vCPUs, summing to 26 min.", "r²SCAN+U search for the lowest filling of the orbitals, 2 runs (28 atoms, 8 k-points, spin-polarised, light settings): 64 s to 16 min each on 4 vCPUs (Intel Xeon).", "r²SCAN+U relaxation, 6 runs (spin-polarised): from 50 s (28 atoms, 64 k-points, 6 steps) to 2.5 min (56 atoms, 36 k-points, 5 steps) on 16 vCPUs (Intel Xeon), summing to 8.2 min.", "r²SCAN+U single point with band energies, 3 runs (28 atoms, 150 k-points, spin-polarised): from 29 s (bands at 12 k-points) to 79 s (bands at 19 k-points) on 16 vCPUs (Intel Xeon), summing to 3.0 min.", "Together these used 13 vCPU-hours."]}}